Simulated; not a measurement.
{"formula": "Na2S", "space_group": "Fm-3m", "property": "the elastic constants, and the bulk, shear and Young's moduli", "method": {"name": "small strains, starting from the crystal as relaxed in r²SCAN+D4", "program": "our DFT code", "run_in": "r²SCAN+D4", "as_run": ["Our DFT code strained the relaxed crystal, in r²SCAN+D4."], "in_general": "The cell is strained slightly along each independent direction, its atoms are relaxed, and the elastic constants are read from the stresses, in the ground state's own method and magnetic order. The moduli are Hill's means for a dense polycrystal at 0 K. They say how a perfect crystal gives at first, and nothing of when it yields or breaks. Our DFT code, VASP or ABINIT gives the forces and stresses, and our own scripts fit the constants to them. Outside our DFT code they also relax the atoms, and they correct VASP's stress for its cutoff."}, "notes": ["Our DFT code strained the relaxed crystal, in r²SCAN+D4."], "structure": {"cell": {"a": 6.494}, "sites": [["Na", "8c", 0.25, 0.25, 0.25], ["S", "4a", 0, 0, 0]], "relaxed_in": "r²SCAN+D4", "starting_structure": "a measured one from the Crystallography Open Database"}, "values": {"bulk_modulus_in_GPa": 31, "shear_modulus_in_GPa": 20, "Young's_modulus_in_GPa": 49}, "notes_on_the_results": {"notes": ["Elastic constants in GPa (atoms relaxed under strains of about 1%): C₁₁ = 58.6, C₁₂ = 17.8, C₄₄ = 19.7.", "A polycrystal, by Hill's mean: bulk modulus 31.4 GPa, shear modulus 20.0 GPa, Young's modulus 49.5 GPa, Poisson's ratio 0.24.", "A scan of these strained cells with the program dftd4 found no sharp step in D4."]}, "run_times": {"this_calculation": ["Our DFT code, r²SCAN+D4 relaxation in a fixed cell for the elastic constants, 3 runs (3 atoms, 7×7×7 k-mesh): from 5 s (1 step) to 9 s (3 steps) on 4 vCPUs (Intel Xeon), summing to 22 s.", "dftd4, D4 dispersion coefficients under strain (3 atoms): 1 s on 4 vCPUs (Intel Xeon).", "Together these used 92 vCPU-seconds."]}}